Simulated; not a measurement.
{"formula": "La6As3Se2S", "space_group": "C2/m", "property": "optical response and colour of a metal", "method": {"name": "r²SCAN+rVV10", "program": "dft", "known_error": "In our tests on 21 metals, its reflectance near 633 nm missed the measured one by 4 percentage points in the median, but by 19 to 28 in copper, TiN and AuAl₂, and in an earlier test by 38 in VN."}, "notes": ["The spectrum is that of independent particles, without local fields or spin–orbit coupling. The free electrons' damping isn't calculated, but taken as 0.1 eV. The transitions between bands are smeared by 0.1 eV, and their lifetimes, which would smooth peaks and dips, are left out.", "A reflectance is a flat surface's at normal incidence, and the colour is that of its mirror reflection in daylight. They and ε are means over polarisations. The film is free-standing and has that mean ε, and the sunlight is AM1.5G. The sphere is far smaller than the wavelength, and a value for a range is a mean over photon energy. The dip is the lowest clear local minimum from 390 to 750 nm, and its place is only rough.", "r²SCAN+rVV10 misplaces the f levels of La, so the transitions from or to them are unreliable.", "The lowest plasmon is taken as the first energy at which ε₁ rises through zero with an ε₂ under 2, or under 5 if that zero is sharp. The strongest peak of energy loss can lie far higher."], "values": {"unscreened_plasma_energy_of_free_electrons_eV": 4.03, "least_unscreened_plasma_energy_over_polarisations_eV": 3.94, "polarisation_of_plasmon_and_onset": "none, as they are those of the mean ε", "lowest_plasmon_eV": 1.48, "interband_onset_eV": null, "width_of_clear_window_above_plasmon_eV": 0.5, "reflectance_percent": {"450 nm": 28, "550 nm": 26, "633 nm": 17, "650 nm": 15}, "permittivity_at_633_nm": {"ε1": 5.5, "ε2": 1.2}, "dip_in_reflectance": {"wavelength_nm": 390, "reflectance_percent": 24}, "interband_ε2": {"0.5 eV": 2.2, "0.75 eV": 0.67, "1 eV": 0.3, "1.25 eV": 0.21, "1.5 eV": 0.23, "2 eV": 1.1, "3 eV": 5.1, "5 eV": 7.5}, "colour_CIELAB": {"L*": 57, "a*": -10, "b*": -5, "C*": 11}, "sunlight_absorbed_by_an_opaque_piece_percent": 58, "daylight_through_a_10_nm_film_percent": 66, "width_of_hyperbolic_range_eV": 0.0, "absorption_of_a_small_sphere_in_water_um2_per_um3": {"400 to 700 nm": 9.2, "700 to 1350 nm": 23}, "mean_interband_ε2_from_800_to_2500_nm": 0.53}, "structure": {"cell": {"a": 18.772, "b": 4.313, "c": 8.614, "beta": 103}, "sites": [["La", "4i", 0.1647, 0, 0.0879], ["La", "4i", 0.1655, 0, 0.5775], ["La", "4i", 0.4979, 0, 0.7474], ["As", "2a", 0, 0, 0], ["As", "4i", 0.3324, 0, 0.666], ["Se", "4i", 0.3337, 0, 0.1668], ["S", "2c", 0, 0, 0.5]], "relaxed_in": "r²SCAN+rVV10", "starting_structure": "a calculated one from the Alexandria database"}, "ground_state": {"method": "r²SCAN+rVV10", "program": "dft", "energy_above_hull_meV_per_atom": 4, "magnetic_order": "none"}, "notes_on_the_results": {"notes": ["The free electrons' plasma energy is 4.03 eV (4.2 at 15° from a, 3.9 at 28° from c and 3.9 along b). With the transitions between bands, the lowest plasmon lies at 1.48 eV, where the mean ε₁ rises through zero and ε₂, with the free electrons' part, is 0.73.", "Up to 8 eV, the mean ε₂ of the transitions between bands has local peaks of 6.3 at 2.6 eV and 8.6 at 6.9 eV. It is already over 1 at 0.3 eV, the lowest energy that is looked at, so no onset is given. But it falls under 1 higher up. Counting only energies below 5 eV, it stays there longest from 0.66 eV, and that stretch ends at 1.97 eV. It stays under 1 from the plasmon up to 1.97 eV, which is a clear window of 0.50 eV.", "Between 0.5 and 5 eV, a small sphere of it in water absorbs with its most prominent peak at 1.27 eV, where its cross-section for each volume is 136 μm² per μm³ and ε is −3.6 + 0.96i. The sphere's plasmon needs ε₁ near −3.5 and a small ε₂.", "From 6.76 eV to 7.01 eV, ε₁ is negative for one polarisation and positive for another. But to count as hyperbolic it has to be larger in size than ε₂ in both, and no such range is 0.05 eV wide. Within that stretch it comes nearest at 6.92 eV, where ε is −1.2 + 8.7i at 50° from a and 1.1 + 8.5i at 37° from c."]}, "run_times": {"this_property": ["r²SCAN+rVV10 single point with independent-particle optics (12 atoms, 200 k-points, 100-point k-mesh for the optics, 241 bands, k·p interpolation between the k-points): 2.1 min on 16 vCPUs (AMD EPYC)."]}}